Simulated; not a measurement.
{"material": "amorphous Si₆₁Ca₁₅Mg₁₃B₁₁ oxynitride with 45% N", "nominal_atomic_percent": {"B": 4.66, "Ca": 6.36, "Mg": 5.51, "N": 25.93, "O": 31.69, "Si": 25.86}, "how_its_cells_were_made": "The learned potential PET-MAD-S 1.6 cooled 6 melts of about 100 atoms (starting temperature 3600 to 4300 K) at 99 to 120 K/ps, with its pressure corrected to DFT's, to 45% of their starting temperature, and then to 300 K in a few ps. VASP, in r²SCAN+rVV10 without spin, then relaxed each glass's atoms and volume at 0 K. Springs kept the hot anions from pairing. So fast a quench leaves more disorder than a real glass has, and the composition may really crystallise or unmix.", "caution": "Some of these results are doubtful; see the notes after them.", "cell": "Number 5 of 6. One cell's values scatter about the glass's.", "atoms_in_the_cell": {"B": 4, "Ca": 6, "Mg": 6, "N": 26, "O": 31, "Si": 26}, "structure": {"method": "A learned potential's quench, last relaxed in r²SCAN+rVV10 by our DFT code.", "cubic_cell_side_angstrom": 10.719, "positions_angstrom": {"B": [[8.38, 4.01, 6.1], [9.53, 1.07, 2.91], [7.97, 10.08, 5.76], [8.7, 6.69, 7.48]], "Ca": [[0.8, 1.7, 8.65], [1.09, 0.26, 1.91], [2.43, 3.35, 5.89], [2.64, 3.51, 1.76], [9.55, 8.69, 0.31], [5.26, 5.51, 9.93]], "Mg": [[9.59, 5.9, 9.98], [2.76, 0.3, 6.13], [6.38, 10.51, 10.07], [6.05, 8.52, 7.97], [4.21, 6.31, 6.29], [1.39, 8.1, 6.44]], "N": [[9.63, 4.58, 5.54], [2.85, 0.05, 9.89], [1.62, 8.99, 3.08], [9.77, 6.02, 7.94], [2.61, 8.33, 0.44], [6.98, 8.85, 2.09], [4.64, 1.69, 10.1], [5.29, 3.18, 3.88], [3.16, 6.81, 4.27], [0.24, 7.03, 10.7], [8.71, 3.5, 7.42], [10.6, 0.91, 3.81], [5.06, 10.53, 8.12], [0.42, 6.72, 4.21], [4.84, 10.04, 0.93], [5.73, 1.83, 5.99], [5.59, 0.24, 3.65], [7.88, 9.05, 4.78], [9.6, 1.76, 1.6], [6.67, 3.71, 9.51], [5.68, 7.23, 5.16], [4.38, 8.48, 2.9], [9.17, 2.22, 9.86], [4.97, 3.82, 1.05], [7.93, 6.51, 0.7], [7.64, 7.36, 7.05]], "O": [[7.21, 1.37, 8.32], [1.94, 4.36, 3.86], [7.16, 4.21, 5.56], [9.67, 8.71, 2.74], [3.03, 1.29, 1.71], [0.48, 10.02, 10.4], [2.99, 1.61, 7.68], [9.41, 4.4, 0.51], [8.31, 6.6, 4.43], [3.33, 1.5, 4.76], [10.72, 9.15, 5.25], [8.38, 0.27, 2.95], [2.12, 5.97, 1.85], [2.9, 9.15, 5.52], [2.33, 6.48, 7.1], [4.54, 4.39, 6.27], [9.61, 5.2, 2.78], [2.75, 6.1, 9.88], [7.33, 4.2, 2.27], [6.87, 1.71, 0.68], [6.96, 10.08, 6.69], [6.83, 8.48, 9.92], [8.27, 10.47, 10.7], [5.19, 7.31, 0.69], [0.99, 2.93, 0.17], [0.8, 3.74, 7.55], [4.51, 7.14, 8.24], [2.04, 8.49, 8.56], [5.32, 5.72, 2.88], [0.83, 0.58, 6.46], [8.97, 0.26, 5.92]], "Si": [[4.83, 6.93, 3.77], [2.89, 7.02, 8.51], [1.89, 9.38, 9.99], [5.57, 9.83, 2.53], [0.23, 8.39, 3.76], [1.87, 5.92, 3.54], [7.9, 2.82, 8.76], [4.92, 1.52, 4.39], [3.9, 0.85, 8.77], [8.21, 9.39, 3.17], [5.69, 3.51, 5.55], [9.67, 5.73, 4.3], [5.82, 2.82, 10.69], [2.93, 8.57, 4.0], [3.8, 0.67, 0.48], [10.15, 4.48, 7.2], [8.42, 1.25, 0.41], [10.49, 0.17, 5.31], [5.71, 4.15, 2.53], [8.45, 5.18, 1.64], [1.75, 6.78, 0.43], [6.19, 0.73, 7.2], [7.32, 7.51, 5.35], [4.11, 8.48, 1.12], [6.82, 7.77, 0.69], [10.14, 2.93, 0.42]]}}, "density": {"method": "The volume that VASP's r²SCAN+rVV10 gave after the learned potential's quench.", "known_error": "It was 4% from the measured density (root mean square) in 45 oxide glasses and dense films.", "g_per_cm3": 2.72}, "thermal_conductivity": {"method": "Calculated by the harmonic theory of Allen and Feldman, in r²SCAN+rVV10 without spin, by our plane-wave PAW DFT code. That relaxed the cell's atoms again at its volume, to 0.003 eV/Å, and found its force constants by perturbation theory, at 500 eV and Γ. They were interpolated to 4×4×4 wavevectors, with the long-ranged forces of the Born charges. A mode's diffusivity sums its couplings to the others by the heat flux, and we gave that sum's delta function a Gaussian's standard deviation of 1.5 meV, which is four spacings of the lower half of the modes. The modes have Bose–Einstein statistics, and the structure is frozen at every temperature. Anharmonicity, the long free paths of sound waves, any electrons' heat and a film's interfaces are left out.", "known_error": "It usually reads low, and it failed its check on films. For about 55 bulk oxide glasses at room temperature, it gave a median 0.8 of the measured value, and 0.65 to 1.1 for eight in ten. About a quarter of those were measured as diffusivities, which we multiplied by our own heat capacities. For 19 oxide and nitride films the median was 0.8 too, but that range was 0.5 to 1.6, and it predicted the changes between one laboratory's films no better than assuming none. In–Zn and In–Ga–Zn oxides read 0.45 to 0.75, and no oxide of Hf or Zr could be checked. Other temperatures are nearly unchecked, and the cold values can be much lower still, as Si₃N₄'s was at 100 K.", "at_300_k_w_per_m_k": 0.975, "along_x_y_and_z_at_300_k_w_per_m_k": [0.957, 0.967, 1.0], "by_temperature_w_per_m_k": {"100 K": 0.456, "150 K": 0.658, "200 K": 0.8, "250 K": 0.901, "300 K": 0.975, "400 K": 1.07, "500 K": 1.13, "600 K": 1.17}}, "dielectric_response": {"method": "Perturbation theory in r²SCAN+rVV10 by our DFT code, on a shifted 2×2×2 mesh, with the ions' part from the harmonic modes at Γ. One soft mode can dominate that part in a cell.", "known_error": "These weren't themselves checked against measurements. In 356 oxide cells both constants were a median 2% above those of a method in VASP, whose static constant erred by about 25% against measured oxides. That one was 1.6 to 1.8 times too high for five of nine films with much La or Zr, and only 0.4 to 0.6 of the four highest measured constants, those of Nb₂O₅, SrTa₂O₆, LaLuO₃ and a bismuth borate.", "electronic_dielectric_constant": 3.1, "static_dielectric_constant": 7.89, "mean_born_charges_e": {"B": 1.9, "Ca": 2.43, "Mg": 2.09, "N": -2.21, "O": -1.87, "Si": 3.1}}, "notes_on_the_results": {"caution": ["In this cell, as last relaxed in r²SCAN+rVV10 by our DFT code, boron has only two neighbours within 2 Å at 1 of 4 sites. The learned potential's fast quench often leaves such atoms, which a real glass needn't have. In r²SCAN+rVV10, cells with them typically have a harmonic mode at 1,800 to 2,100 cm⁻¹, which cells without them lack."]}, "run_times": ["r²SCAN+rVV10 relaxation, perturbation theory with a field and Allen–Feldman sums in our DFT code (99 atoms): 423 s on 16 vCPUs (AMD EPYC)."]}